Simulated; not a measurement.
{"formula": "Co3NiSb12", "space_group": "R-3", "property": "Mössbauer parameters", "of": {"nucleus": "121Sb"}, "method": {"name": "r²SCAN", "program": "dft", "known_error": "In our tests its isomer shifts missed 16 measured ones by 0.5 mm/s on average, and its quadrupole couplings missed 83 measured ones of various elements, three of them Sb's, by 10% in the median."}, "notes": ["The parameters are for atoms at rest. Velocities are for the γ ray of 37.13 keV. The coupling is eQVzz, for the ground level's tabulated quadrupole moment Q of −543 mb (Stone, IAEA, INDC(NDS)-0833, 2021). A site's number counts its element's sites in the structure's order.", "The hyperfine field rests on the calculated magnetic order, leaves out its orbital and dipolar parts, and isn't given as a value. At Sb in Pd₂MnSb it was 15% too large (Phys. Rev. C 13, OSTI 7362589).", "The isomer shift is against InSb, from the density at the nucleus by a straight line that is fitted to the measured shifts of 16 sites. In our tests that line put InSb itself at +0.47 mm/s, and not at zero. How well it ranks similar crystals hasn't been tested.", "Spin–orbit coupling is left out, which can move the gradients at and beside Sb. In our tests it moved some heavy elements' by next to nothing, and Bi's in Bi₂Se₃ by over half.", "The gradients are those of the magnetic state, whose order, uneven filling of the orbitals or slight distortion can give a site a gradient or an asymmetry that the structure's symmetry forbids.", "The remaining notes are on the crystal's structure and ground state.", "r²SCAN puts the magnetic metals Cr, Fe and Co too low in energy beside many of their compounds, so one that has been made can seem unstable, most of all where that element is among its competing phases."], "caution": "The crystal's structure or ground state is in some doubt; see the notes after the results.", "values": {"sites": {"Sb1": {"isomer_shift_mm_per_s": -1.05, "quadrupole_coupling_mm_per_s": 6.01, "Vzz_1e21_V_per_m2": -13.7, "asymmetry": 0.58, "Vzz_axis": "at 13° to its shortest bond (to Co)", "contact_hyperfine_field_T": null}, "Sb2": {"isomer_shift_mm_per_s": -0.73, "quadrupole_coupling_mm_per_s": 7.83, "Vzz_1e21_V_per_m2": -17.9, "asymmetry": 0.65, "Vzz_axis": "at 26° to its shortest bond (to Co)", "contact_hyperfine_field_T": null}}, "mean_isomer_shift_mm_per_s": -0.89}, "structure": {"cell": {"a": 12.864, "c": 7.864}, "sites": [["Co", "9d", 0.5, 0, 0.5], ["Ni", "3b", 0, 0, 0.5], ["Sb", "18f", 0.0057, 0.1723, 0.328], ["Sb", "18f", 0.0583, 0.6086, 0.783]], "relaxed_in": "r²SCAN", "starting_structure": "a calculated one from the Materials Project"}, "ground_state": {"method": "r²SCAN", "program": "dft", "energy_above_hull_meV_per_atom": 11, "magnetic_order": "ferromagnetic", "kind_of_order_is_decided_in_this_method": false}, "notes_on_the_results": {"notes": ["At Sb1 the calculation gives a contact hyperfine field of +18.5 T, counted as positive along the crystal's net spin moment.", "At Sb2 the calculation gives a contact hyperfine field of +7.7 T, counted as positive along the crystal's net spin moment.", "By Löwdin's projections, Sb1's valence shell holds 1.74 s and 3.31 p electrons, of which the p orbital along the axis of Vzz holds 1.19 electrons, and the two across it 1.06 each on average; Sb2's valence shell holds 1.72 s and 3.30 p electrons, of which the p orbital along the axis of Vzz holds 1.21 electrons, and the two across it 1.05 each on average. These counts move charge from anions to cations, so they compare only between sites with like neighbours, and to about 0.03 electron. In our tests an imbalance of under 0.2 electron followed the gradient poorly. In a few test crystals an s electron was worth about −19 mm/s of shift, and a p electron +1.", "The remaining notes are on the crystal's structure and ground state.", "The magnetic order is undecided, since the lowest states are too close to rank with confidence. DFT often gives a metal weak moments that the real one lacks, so this one's may not be real."]}, "run_times": {"this_property": ["r²SCAN single point with electric field gradients, 2 runs (16 atoms, spin-polarised): 69 s (256 k-points) and 2.2 min (8×8×8 k-mesh) on 16 vCPUs (AMD EPYC).", "r²SCAN single point (16 atoms, 256 k-points, spin-polarised): 2.3 min on 16 vCPUs (AMD EPYC).", "Together these used 90 vCPU-minutes."]}}